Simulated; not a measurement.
{"formula": "La4Zn2InAl", "space_group": "R-3m", "property": "orbital make-up of the electronic states", "method": {"name": "r²SCAN, with Löwdin's projections of the states", "program": "our DFT code", "known_error": "In our tests on 61 crystals, our DFT code and VASP agreed within 0.05 eV on a centre and 1 point on a share nine times in ten, but another choice of orbitals often changes a share by 10 to 60% of itself, and typically moves a centre by 0.1 eV, or by 0.3 for an early metal's d and 0.7 for a metal's p."}, "notes": ["Our DFT code projects the states on free atoms' orbitals, made orthogonal by Löwdin's method, and our own script averages over energy, so counts and shares are approximate.", "A shell's centre is the mean energy of the middle 80% of its filled states, over all its element's atoms, and its marks are the means around their 10% and 90% points. Its count includes its share of the bonds, so a formally empty shell has one too.", "In our tests against measurement (in arXiv:1505.05245 and arXiv:2007.11150), r²SCAN put the d states of Zn and Cd 1.6 to 3.2 eV too high.", "Energies are from the Fermi level, and states are counted down to −12 eV, or −17 for La 5d, Zn 3d, In 5s, In 5p and Al 3p. A shell may have gaps between its marks, so its centre is a mean and needn't be a level. Weight in a distant band can pull a mark far out, and the centre too.", "Densities of states are of both spins, and are converged to about 5%, except beside narrow peaks and in dips. Those at the Fermi level are averaged over about 0.1 eV, so beside a steep edge they take in its tail.", "The rest of the states lies in shells that aren't named, such as most elements' outer s, or in no orbital, as between the atoms. Most metals' empty p shells aren't projected on, so their neighbours' counts and shares take in part of that weight.", "The d shell of La is wide enough to take in part of the neighbours' states, so its weight in the filled states and at the Fermi level can be too high.", "The f shell of La is empty in the free atom, so its count is mixed in from other states, and its weight in the filled states and at the Fermi level depends much on the projection.", "These states are calculated without spin–orbit coupling, which would split In 5p."], "structure": {"cell": {"a": 5.42, "c": 26.626}, "sites": [["La", "6c", 0, 0, 0.1285], ["La", "6c", 0, 0, 0.3783], ["Zn", "6c", 0, 0, 0.2503], ["In", "3a", 0, 0, 0], ["Al", "3b", 0, 0, 0.5]], "relaxed_in": "r²SCAN", "starting_structure": "a calculated one from the Alexandria database"}, "values": {"filled_shells": {"La 5d": {"electrons_per_atom": 2.4, "centre_eV": -1.61, "lower_mark_eV": -4.5, "upper_mark_eV": -0.2}, "La 4f": {"electrons_per_atom": 0.1, "centre_eV": -0.88, "lower_mark_eV": -3.2, "upper_mark_eV": -0.1}, "Zn 3d": {"electrons_per_atom": 10.0, "centre_eV": -7.15, "lower_mark_eV": -7.2, "upper_mark_eV": -7.1}, "In 5s": {"electrons_per_atom": 1.2, "centre_eV": -5.26, "lower_mark_eV": -6.0, "upper_mark_eV": -3.7}, "In 5p": {"electrons_per_atom": 2.3, "centre_eV": -1.22, "lower_mark_eV": -3.2, "upper_mark_eV": -0.3}, "Al 3p": {"electrons_per_atom": 2.2, "centre_eV": -1.21, "lower_mark_eV": -2.9, "upper_mark_eV": -0.3}}, "states_at_the_fermi_level_per_eV_per_atom": 1.03, "mean_states_per_eV_per_atom_in_ranges_from_the_fermi_level": {"−1.5 to 0 eV": 0.89, "−0.3 to 0 eV": 1.07, "0 to 0.3 eV": 0.67, "0 to 1.5 eV": 1.03}, "shares_at_the_fermi_level_percent": {"La 5d": 69, "Al 3p": 7, "La 4f": 6, "In 5p": 6, "In 5s": 1, "the rest": 11}, "states_at_the_fermi_level_per_eV_per_atom_of_its_element": {"La 5d": 1.41, "La 4f": 0.12, "Zn 3d": 0.014, "In 5s": 0.045, "In 5p": 0.48, "Al 3p": 0.6}}, "ground_state": {"method": "r²SCAN", "program": "our DFT code", "energy_above_hull_meV_per_atom": 37, "magnetic_order": "none"}, "notes_on_the_results": {"notes": ["Within 1.5 eV of the Fermi level the density of states, per eV and atom and averaged over about 0.1 eV, is highest (1.75) at +1.05 eV. Within 1.5 eV of the Fermi level it is lowest (0.30) at +0.55 eV."]}, "run_times": {"this_property": ["Our DFT code, r²SCAN single point with density of states (8 atoms, 8×8×8 k-mesh, 14×14×14 k-mesh for the density of states): 31 s on 16 vCPUs (AMD EPYC)."]}}